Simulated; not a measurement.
{"material": "amorphous Al₀.₈Si₀.₂O₁.₃₇N₀.₁₅ on GaN", "family": "amorphous insulators on GaN and silicon carbide", "design": {"channel": "GaN", "host": "Al", "guest": "Si", "share": 0.2, "nitrogen": 0.1}, "what": "one periodic stack of amorphous Al₀.₈Si₀.₂O₁.₃₇N₀.₁₅ and GaN(0001), with two interfaces", "formula": "Al40Ga120H18N128O77Si10", "method": "Quenched from the melt with the learned potential PET-MAD, and partly relaxed in r²SCAN with the channel's inner planes held. The barriers use this stack's line-up, HSE06 edges for the channel, and dielectric-dependent PBE0 edges for the vibrating glass. The channel is two mirrored halves, whose backs are capped with hydrogen and face each other across a gap.", "check_against_measurements": {"summary": "Barriers for holes were compared with 18 photoemission values from three groups, mostly of simple oxides on GaN. A change of insulator within one group's values was 0.63 eV off, against 1.03 eV for predicting no change, but among the metal oxides alone it was hardly better than predicting no change. Barriers for electrons failed the same check (1.6 eV off, no better than no change), and oxynitrides, the interface's own dipole and the other properties are unchecked.", "properties": {"barrier for holes": {"bar": "missed, with an error in a change of 0.63 eV, where 0.5 was allowed and predicting no change gives 1.03", "least_change_taken_as_resolved": "0.65 eV"}}, "failed": {"barrier for electrons": "an error in a change of 1.63 eV, against a bar of 0.50 and 1.60 for predicting no change"}}, "known_limit": "Against 12 measured cases on GaN and SiC, ten of this method's conduction edges were within about 0.8 eV, as often high as low. MgO's was about 3 eV too low, and that of an oxide of Al and Ti 1.5 eV too high. So a change in the barrier for electrons between insulators was no better than predicting none.", "caveats": ["By our own rule, a cell is partly crystallised if its cations' strongest Bragg peak is over half a perfect crystal's. Glassy ones have 0.15 to 0.4 of it, and some lie between.", "The hybrid's gaps of these glasses can miss those of real films by about 2 eV either way. Silica's is 9.9 eV against a measured 8.9 (Afanas'ev and Stesmans, 2000), and MgO's barriers on GaN are 2.3 eV for holes and 0.1 for electrons, against a measured 1.2 and 2.8 (Supardan and colleagues, 2019)."], "against_photoemission": "This very pair wasn't compared. In the check's Al₂O₃ on GaN, the insulator's conduction edge over the channel's valence edge is 0.13 eV above the median of 3 series of measurements (whose values span 0.8 eV), and the barrier for holes is within 0.1 eV of the median of 2 series of measurements (whose values span 0.8 eV). Nitrogen moves the valence edge, and this design may miss by another amount.", "quench_ps": 13.8, "partly_crystallised": false, "strongest_bragg_peak_of_the_cations": 0.19, "barriers_ev": {"electrons": 2.667, "holes": 1.201}, "r2scan_gap_at_one_k_point_ev": 1.416, "largest_force_left_ev_angstrom": 0.037, "structure_from_learned_potential": {"lattice_angstrom": [[9.567, 5.524, 0.0], [-9.567, 5.524, 0.0], [0.0, 0.0, 45.202]], "sites_fractional": [["Ga", 0.0042, 0.5044, 0.6166], ["Ga", 0.1618, 0.8356, 0.6201], ["Ga", 0.9999, 0.9987, 0.6184], ["Ga", 0.1588, 0.3235, 0.6245], ["Ga", 0.3305, 0.6735, 0.6208], ["Ga", 0.3396, 0.1779, 0.6216], ["Ga", 0.5024, 0.5058, 0.6214], ["Ga", 0.6643, 0.836, 0.6185], ["Ga", 0.5014, 0.0028, 0.6193], ["Ga", 0.6725, 0.3401, 0.6213], ["Ga", 0.8331, 0.6677, 0.618], ["Ga", 0.8335, 0.1699, 0.6204], ["N", 0.1696, 0.6744, 0.6047], ["N", 0.3337, 0.0058, 0.6085], ["N", 0.1697, 0.1684, 0.6067], ["N", 0.3281, 0.4989, 0.6105], ["N", 0.4981, 0.8356, 0.6053], ["N", 0.5058, 0.3406, 0.6066], ["N", 0.6659, 0.6699, 0.6055], ["N", 0.8328, 0.0034, 0.6066], ["N", 0.6679, 0.1714, 0.6064], ["N", 0.8339, 0.5011, 0.6049], ["N", 0.998, 0.8323, 0.6043], ["N", 0.0024, 0.3331, 0.6068], ["Ga", 0.1676, 0.6683, 0.5624], ["Ga", 0.3331, 0.001, 0.5638], ["Ga", 0.1678, 0.1676, 0.5635], ["Ga", 0.3321, 0.4993, 0.5647], ["Ga", 0.4993, 0.8333, 0.5626], ["Ga", 0.5013, 0.3344, 0.5634], ["Ga", 0.6663, 0.6667, 0.5627], ["Ga", 0.8333, 0.0005, 0.563], ["Ga", 0.6672, 0.1679, 0.5632], ["Ga", 0.8325, 0.4996, 0.5624], ["Ga", 0.9999, 0.8328, 0.5621], ["Ga", 0.0009, 0.3325, 0.5633], ["N", 0.0, 0.5, 0.5491], ["N", 0.1667, 0.8333, 0.5491], ["N", 0.0, 0.0, 0.5491], ["N", 0.1667, 0.3333, 0.5491], ["N", 0.3333, 0.6667, 0.5491], ["N", 0.3333, 0.1667, 0.5491], ["N", 0.5, 0.5, 0.5491], ["N", 0.6667, 0.8333, 0.5491], ["N", 0.5, 0.0, 0.5491], ["N", 0.6667, 0.3333, 0.5491], ["N", 0.8333, 0.6667, 0.5491], ["N", 0.8333, 0.1667, 0.5491], ["Ga", 0.0, 0.5, 0.5058], ["Ga", 0.1667, 0.8333, 0.5058], ["Ga", 0.0, 0.0, 0.5058], ["Ga", 0.1667, 0.3333, 0.5058], ["Ga", 0.3333, 0.6667, 0.5058], ["Ga", 0.3333, 0.1667, 0.5058], ["Ga", 0.5, 0.5, 0.5058], ["Ga", 0.6667, 0.8333, 0.5058], ["Ga", 0.5, 0.0, 0.5058], ["Ga", 0.6667, 0.3333, 0.5058], ["Ga", 0.8333, 0.6667, 0.5058], ["Ga", 0.8333, 0.1667, 0.5058], ["N", 0.1667, 0.6667, 0.4916], ["N", 0.3333, 1.0, 0.4916], ["N", 0.1667, 0.1667, 0.4916], ["N", 0.3333, 0.5, 0.4916], ["N", 0.5, 0.8333, 0.4916], ["N", 0.5, 0.3333, 0.4916], ["N", 0.6667, 0.6667, 0.4916], ["N", 0.8333, 1.0, 0.4916], ["N", 0.6667, 0.1667, 0.4916], ["N", 0.8333, 0.5, 0.4916], ["N", 0.0, 0.8333, 0.4916], ["N", 1.0, 0.3333, 0.4916], ["Ga", 0.1667, 0.6667, 0.4483], ["Ga", 0.3333, 1.0, 0.4483], ["Ga", 0.1667, 0.1667, 0.4483], ["Ga", 0.3333, 0.5, 0.4483], ["Ga", 0.5, 0.8333, 0.4483], ["Ga", 0.5, 0.3333, 0.4483], ["Ga", 0.6667, 0.6667, 0.4483], ["Ga", 0.8333, 1.0, 0.4483], ["Ga", 0.6667, 0.1667, 0.4483], ["Ga", 0.8333, 0.5, 0.4483], ["Ga", 0.0, 0.8333, 0.4483], ["Ga", 1.0, 0.3333, 0.4483], ["N", 0.0, 0.5, 0.4342], ["N", 0.1667, 0.8333, 0.4342], ["N", 0.0, 0.0, 0.4342], ["N", 0.1667, 0.3333, 0.4342], ["N", 0.3333, 0.6667, 0.4342], ["N", 0.3333, 0.1667, 0.4342], ["N", 0.5, 0.5, 0.4342], ["N", 0.6667, 0.8333, 0.4342], ["N", 0.5, 0.0, 0.4342], ["N", 0.6667, 0.3333, 0.4342], ["N", 0.8333, 0.6667, 0.4342], ["N", 0.8333, 0.1667, 0.4342], ["Ga", 0.0, 0.5, 0.3909], ["Ga", 0.1667, 0.8333, 0.3909], ["Ga", 0.0, 0.0, 0.3909], ["Ga", 0.1667, 0.3333, 0.3909], ["Ga", 0.3333, 0.6667, 0.3909], ["Ga", 0.3333, 0.1667, 0.3909], ["Ga", 0.5, 0.5, 0.3909], ["Ga", 0.6667, 0.8333, 0.3909], ["Ga", 0.5, 0.0, 0.3909], ["Ga", 0.6667, 0.3333, 0.3909], ["Ga", 0.8333, 0.6667, 0.3909], ["Ga", 0.8333, 0.1667, 0.3909], ["N", 0.1667, 0.6667, 0.3767], ["N", 0.3333, 1.0, 0.3767], ["N", 0.1667, 0.1667, 0.3767], ["N", 0.3333, 0.5, 0.3767], ["N", 0.5, 0.8333, 0.3767], ["N", 0.5, 0.3333, 0.3767], ["N", 0.6667, 0.6667, 0.3767], ["N", 0.8333, 1.0, 0.3767], ["N", 0.6667, 0.1667, 0.3767], ["N", 0.8333, 0.5, 0.3767], ["N", 0.0, 0.8333, 0.3767], ["N", 1.0, 0.3333, 0.3767], ["H", 0.3333, 1.0, 0.3542], ["H", 0.1667, 0.1667, 0.3542], ["H", 0.3333, 0.5, 0.3542], ["H", 0.5, 0.8333, 0.3542], ["H", 0.6667, 0.6667, 0.3542], ["H", 0.6667, 0.1667, 0.3542], ["H", 0.8333, 0.5, 0.3542], ["H", 0.0, 0.8333, 0.3542], ["H", 1.0, 0.3333, 0.3542], ["Ga", 0.9978, 0.492, 0.9998], ["Ga", 0.1686, 0.8304, 0.9999], ["Ga", 0.9998, 0.9997, 0.9999], ["Ga", 0.1662, 0.3406, 0.0004], ["Ga", 0.3245, 0.6523, 0.9984], ["Ga", 0.3378, 0.1689, 0.9985], ["Ga", 0.5028, 0.4928, 0.9986], ["Ga", 0.6689, 0.8306, 0.002], ["Ga", 0.4973, 0.997, 0.9999], ["Ga", 0.6689, 0.3323, 0.0005], ["Ga", 0.8369, 0.6634, 0.0011], ["Ga", 0.8279, 0.1583, 0.0013], ["N", 0.1643, 0.6609, 0.0136], ["N", 0.3324, 0.9993, 0.0142], ["N", 0.1672, 0.1694, 0.0115], ["N", 0.3417, 0.4987, 0.0146], ["N", 0.4972, 0.8288, 0.0128], ["N", 0.5036, 0.3329, 0.0146], ["N", 0.6662, 0.6611, 0.0143], ["N", 0.8339, 0.9948, 0.0154], ["N", 0.6629, 0.1619, 0.0141], ["N", 0.8344, 0.4966, 0.0148], ["N", 0.0053, 0.8366, 0.0139], ["N", 0.9922, 0.3241, 0.0155], ["Ga", 0.1665, 0.6657, 0.057], ["Ga", 0.3333, 0.0003, 0.0571], ["Ga", 0.1672, 0.1674, 0.0564], ["Ga", 0.3354, 0.5006, 0.0573], ["Ga", 0.4993, 0.8329, 0.0568], ["Ga", 0.5006, 0.334, 0.0574], ["Ga", 0.6658, 0.6648, 0.0573], ["Ga", 0.8338, 0.9994, 0.0581], ["Ga", 0.6661, 0.1661, 0.0574], ["Ga", 0.8336, 0.4993, 0.0575], ["Ga", 0.001, 0.834, 0.0573], ["Ga", 0.9989, 0.3323, 0.0578], ["N", 0.0, 0.5, 0.0716], ["N", 0.1667, 0.8333, 0.0716], ["N", 0.0, 0.0, 0.0716], ["N", 0.1667, 0.3333, 0.0716], ["N", 0.3333, 0.6667, 0.0716], ["N", 0.3333, 0.1667, 0.0716], ["N", 0.5, 0.5, 0.0716], ["N", 0.6667, 0.8333, 0.0716], ["N", 0.5, 0.0, 0.0716], ["N", 0.6667, 0.3333, 0.0716], ["N", 0.8333, 0.6667, 0.0716], ["N", 0.8333, 0.1667, 0.0716], ["Ga", 0.0, 0.5, 0.1149], ["Ga", 0.1667, 0.8333, 0.1149], ["Ga", 0.0, 0.0, 0.1149], ["Ga", 0.1667, 0.3333, 0.1149], ["Ga", 0.3333, 0.6667, 0.1149], ["Ga", 0.3333, 0.1667, 0.1149], ["Ga", 0.5, 0.5, 0.1149], ["Ga", 0.6667, 0.8333, 0.1149], ["Ga", 0.5, 0.0, 0.1149], ["Ga", 0.6667, 0.3333, 0.1149], ["Ga", 0.8333, 0.6667, 0.1149], ["Ga", 0.8333, 0.1667, 0.1149], ["N", 0.1667, 0.6667, 0.1291], ["N", 0.3333, 1.0, 0.1291], ["N", 0.1667, 0.1667, 0.1291], ["N", 0.3333, 0.5, 0.1291], ["N", 0.5, 0.8333, 0.1291], ["N", 0.5, 0.3333, 0.1291], ["N", 0.6667, 0.6667, 0.1291], ["N", 0.8333, 1.0, 0.1291], ["N", 0.6667, 0.1667, 0.1291], ["N", 0.8333, 0.5, 0.1291], ["N", 0.0, 0.8333, 0.1291], ["N", 1.0, 0.3333, 0.1291], ["Ga", 0.1667, 0.6667, 0.1724], ["Ga", 0.3333, 1.0, 0.1724], ["Ga", 0.1667, 0.1667, 0.1724], ["Ga", 0.3333, 0.5, 0.1724], ["Ga", 0.5, 0.8333, 0.1724], ["Ga", 0.5, 0.3333, 0.1724], ["Ga", 0.6667, 0.6667, 0.1724], ["Ga", 0.8333, 1.0, 0.1724], ["Ga", 0.6667, 0.1667, 0.1724], ["Ga", 0.8333, 0.5, 0.1724], ["Ga", 0.0, 0.8333, 0.1724], ["Ga", 1.0, 0.3333, 0.1724], ["N", 0.0, 0.5, 0.1865], ["N", 0.1667, 0.8333, 0.1865], ["N", 0.0, 0.0, 0.1865], ["N", 0.1667, 0.3333, 0.1865], ["N", 0.3333, 0.6667, 0.1865], ["N", 0.3333, 0.1667, 0.1865], ["N", 0.5, 0.5, 0.1865], ["N", 0.6667, 0.8333, 0.1865], ["N", 0.5, 0.0, 0.1865], ["N", 0.6667, 0.3333, 0.1865], ["N", 0.8333, 0.6667, 0.1865], ["N", 0.8333, 0.1667, 0.1865], ["Ga", 0.0, 0.5, 0.2298], ["Ga", 0.1667, 0.8333, 0.2298], ["Ga", 0.0, 0.0, 0.2298], ["Ga", 0.1667, 0.3333, 0.2298], ["Ga", 0.3333, 0.6667, 0.2298], ["Ga", 0.3333, 0.1667, 0.2298], ["Ga", 0.5, 0.5, 0.2298], ["Ga", 0.6667, 0.8333, 0.2298], ["Ga", 0.5, 0.0, 0.2298], ["Ga", 0.6667, 0.3333, 0.2298], ["Ga", 0.8333, 0.6667, 0.2298], ["Ga", 0.8333, 0.1667, 0.2298], ["N", 0.1667, 0.6667, 0.244], ["N", 0.3333, 1.0, 0.244], ["N", 0.1667, 0.1667, 0.244], ["N", 0.3333, 0.5, 0.244], ["N", 0.5, 0.8333, 0.244], ["N", 0.5, 0.3333, 0.244], ["N", 0.6667, 0.6667, 0.244], ["N", 0.8333, 1.0, 0.244], ["N", 0.6667, 0.1667, 0.244], ["N", 0.8333, 0.5, 0.244], ["N", 0.0, 0.8333, 0.244], ["N", 1.0, 0.3333, 0.244], ["H", 0.3333, 1.0, 0.2666], ["H", 0.1667, 0.1667, 0.2666], ["H", 0.3333, 0.5, 0.2666], ["H", 0.5, 0.8333, 0.2666], ["H", 0.6667, 0.6667, 0.2666], ["H", 0.6667, 0.1667, 0.2666], ["H", 0.8333, 0.5, 0.2666], ["H", 0.0, 0.8333, 0.2666], ["H", 1.0, 0.3333, 0.2666], ["Si", 0.6073, 0.1947, 0.875], ["Al", 0.265, 0.3079, 0.8088], ["N", 0.5968, 0.4992, 0.8873], ["Si", 0.0627, 0.9129, 0.6815], ["O", 0.8004, 0.6073, 0.7883], ["O", 0.3722, 0.2487, 0.6612], ["Al", 0.7871, 0.1745, 0.7966], ["Al", 0.4461, 0.2186, 0.7791], ["O", 0.6494, 0.8839, 0.8659], ["O", 0.3123, 0.3006, 0.904], ["O", 0.4109, 0.8552, 0.825], ["O", 0.1479, 0.9289, 0.7635], ["O", 0.3266, 0.7307, 0.66], ["Si", 0.4573, 0.9845, 0.7997], ["Al", 0.9913, 0.59, 0.876], ["O", 0.8578, 0.6788, 0.9618], ["Al", 0.9089, 0.3109, 0.7448], ["Si", 0.3313, 0.9052, 0.9392], ["O", 0.6639, 0.3186, 0.9594], ["O", 0.4788, 0.01, 0.9573], ["O", 0.9971, 0.6334, 0.7625], ["Al", 0.7944, 0.9005, 0.8831], ["Al", 0.8429, 0.8746, 0.7242], ["O", 0.7724, 0.1413, 0.758], ["O", 0.2003, 0.82, 0.96], ["O", 0.8049, 0.3888, 0.7357], ["O", 0.6964, 0.7582, 0.8086], ["O", 0.2785, 0.5895, 0.8582], ["O", 0.1707, 0.4608, 0.9708], ["O", 0.1605, 0.5249, 0.9182], ["O", 0.7376, 0.1688, 0.8671], ["O", 0.8796, 0.6615, 0.8623], ["O", 0.8573, 0.0238, 0.7082], ["N", 0.1891, 0.0476, 0.6999], ["Al", 0.2877, 0.9535, 0.8795], ["O", 0.4167, 0.1445, 0.7427], ["Al", 0.9503, 0.1729, 0.6873], ["O", 0.5378, 0.5219, 0.6628], ["O", 0.924, 0.9345, 0.8549], ["O", 0.5068, 0.5075, 0.9548], ["Al", 0.1534, 0.6844, 0.6797], ["O", 0.1336, 0.1259, 0.8097], ["Al", 0.1404, 0.4243, 0.8527], ["O", 0.0127, 0.5359, 0.6557], ["Si", 0.0801, 0.4648, 0.7931], ["O", 0.9573, 0.9863, 0.956], ["O", 0.1492, 0.6164, 0.8079], ["Si", 0.0552, 0.4008, 0.9423], ["Al", 0.6093, 0.2738, 0.734], ["O", 0.6857, 0.81, 0.9604], ["O", 0.5599, 0.4862, 0.8179], ["O", 0.6245, 0.1381, 0.7135], ["O", 0.1265, 0.8238, 0.6611], ["N", 0.7958, 0.767, 0.9067], ["Al", 0.096, 0.6588, 0.731], ["O", 0.1583, 0.3897, 0.8119], ["O", 0.4393, 0.6146, 0.9122], ["Al", 0.9888, 0.0897, 0.8337], ["Al", 0.1861, 0.0011, 0.7994], ["Al", 0.43, 0.4303, 0.7417], ["O", 0.336, 0.3173, 0.8447], ["O", 0.8061, 0.6413, 0.6589], ["Al", 0.5746, 0.9645, 0.849], ["O", 0.6771, 0.7209, 0.7125], ["O", 0.8649, 0.0595, 0.9066], ["Al", 0.8004, 0.3862, 0.9322], ["Al", 0.4971, 0.8412, 0.676], ["O", 0.3819, 0.5642, 0.7355], ["Al", 0.5351, 0.6745, 0.9467], ["Al", 0.2496, 0.7088, 0.8391], ["Al", 0.6141, 0.996, 0.7396], ["O", 0.5856, 0.2883, 0.8518], ["O", 0.6189, 0.241, 0.9096], ["Al", 0.6828, 0.6868, 0.6753], ["O", 0.3887, 0.6924, 0.9579], ["Al", 0.2329, 0.216, 0.6871], ["O", 0.4753, 0.0296, 0.8696], ["Al", 0.5465, 0.7166, 0.7371], ["Al", 0.8189, 0.4665, 0.7729], ["Al", 0.0245, 0.8425, 0.8526], ["Al", 0.5359, 0.3715, 0.6776], ["Al", 0.862, 0.5223, 0.6746], ["O", 0.5735, 0.5818, 0.7632], ["N", 0.6858, 0.3456, 0.6651], ["O", 0.0431, 0.846, 0.8135], ["O", 0.6245, 0.7994, 0.6588], ["Si", 0.3176, 0.6483, 0.9234], ["O", 0.938, 0.8187, 0.7036], ["O", 0.3327, 0.0193, 0.9164], ["O", 0.54, 0.0089, 0.6599], ["N", 0.1526, 0.7715, 0.8649], ["Si", 0.9157, 0.1015, 0.9412], ["O", 0.8549, 0.5336, 0.9065], ["Al", 0.2171, 0.2076, 0.874], ["O", 0.9896, 0.4354, 0.8637], ["O", 0.2746, 0.3375, 0.7158], ["Si", 0.6529, 0.6072, 0.7953], ["O", 0.1873, 0.0306, 0.867], ["O", 0.626, 0.3249, 0.7733], ["O", 0.8267, 0.1794, 0.6621], ["O", 0.9897, 0.9674, 0.6574], ["O", 0.3426, 0.8003, 0.9143], ["O", 0.1144, 0.2512, 0.6646], ["O", 0.5218, 0.8477, 0.7136], ["O", 0.6214, 0.0706, 0.8144], ["Al", 0.8381, 0.8052, 0.945], ["O", 0.8871, 0.8646, 0.7624], ["Si", 0.7677, 0.6144, 0.8917], ["Al", 0.9742, 0.7725, 0.7768], ["O", 0.8033, 0.1138, 0.9617], ["Al", 0.7791, 0.9002, 0.7858], ["N", 0.9006, 0.3654, 0.7916], ["O", 0.5459, 0.3865, 0.7166], ["O", 0.8578, 0.0627, 0.8071], ["O", 0.0598, 0.2509, 0.9421], ["O", 0.1824, 0.5867, 0.7081], ["Al", 0.4558, 0.4514, 0.9143], ["Al", 0.1985, 0.4508, 0.7232], ["Al", 0.9082, 0.2392, 0.883], ["O", 0.2211, 0.8243, 0.7168], ["O", 0.9486, 0.4495, 0.9594], ["O", 0.375, 0.1969, 0.9599], ["O", 0.3572, 0.3184, 0.7758], ["O", 0.9101, 0.3228, 0.9166], ["N", 0.0585, 0.232, 0.8628], ["N", 0.3714, 0.0729, 0.8049], ["Al", 0.2554, 0.9893, 0.7309], ["O", 0.6608, 0.8734, 0.7572], ["O", 0.9769, 0.6138, 0.702], ["Al", 0.5247, 0.4067, 0.8522], ["Al", 0.6707, 0.1712, 0.6762], ["Al", 0.5024, 0.1804, 0.9417], ["O", 0.4774, 0.9555, 0.7662], ["O", 0.0069, 0.306, 0.714], ["O", 0.107, 0.4466, 0.7579]]}, "structure_after_r2scan": {"lattice_angstrom": [[9.567, 5.524, 0.0], [-9.567, 5.524, 0.0], [0.0, 0.0, 45.202]], "sites_fractional": [["Ga", 0.0045, 0.5041, 0.617], ["Ga", 0.1622, 0.8352, 0.6206], ["Ga", 0.0005, 0.9978, 0.6188], ["Ga", 0.1585, 0.3226, 0.6248], ["Ga", 0.3307, 0.6732, 0.6212], ["Ga", 0.3395, 0.1782, 0.6219], ["Ga", 0.5025, 0.5054, 0.6218], ["Ga", 0.6645, 0.8357, 0.619], ["Ga", 0.5014, 0.0023, 0.6198], ["Ga", 0.6726, 0.3396, 0.6217], ["Ga", 0.8336, 0.6676, 0.6186], ["Ga", 0.8336, 0.1694, 0.621], ["N", 0.17, 0.6743, 0.6049], ["N", 0.3338, 0.0059, 0.6087], ["N", 0.1697, 0.168, 0.6068], ["N", 0.3283, 0.4986, 0.6106], ["N", 0.4985, 0.8354, 0.6055], ["N", 0.5061, 0.3407, 0.6067], ["N", 0.6663, 0.6696, 0.6057], ["N", 0.8332, 0.0031, 0.6068], ["N", 0.6681, 0.1709, 0.6066], ["N", 0.8342, 0.5011, 0.6051], ["N", 0.9984, 0.8315, 0.6045], ["N", 0.0023, 0.3326, 0.607], ["Ga", 0.1678, 0.6685, 0.5626], ["Ga", 0.3331, 0.001, 0.5641], ["Ga", 0.1678, 0.1676, 0.5637], ["Ga", 0.332, 0.4992, 0.5649], ["Ga", 0.4994, 0.8334, 0.5628], ["Ga", 0.5014, 0.3345, 0.5636], ["Ga", 0.6665, 0.6667, 0.5629], ["Ga", 0.8332, 0.0005, 0.5633], ["Ga", 0.6673, 0.1679, 0.5634], ["Ga", 0.8325, 0.4997, 0.5626], ["Ga", 0.9999, 0.8327, 0.5623], ["Ga", 0.0009, 0.3325, 0.5636], ["N", 0.0, 0.5, 0.5491], ["N", 0.1667, 0.8333, 0.5491], ["N", 0.0, 0.0, 0.5491], ["N", 0.1667, 0.3333, 0.5491], ["N", 0.3333, 0.6667, 0.5491], ["N", 0.3333, 0.1667, 0.5491], ["N", 0.5, 0.5, 0.5491], ["N", 0.6667, 0.8333, 0.5491], ["N", 0.5, 0.0, 0.5491], ["N", 0.6667, 0.3333, 0.5491], ["N", 0.8333, 0.6667, 0.5491], ["N", 0.8333, 0.1667, 0.5491], ["Ga", 0.0, 0.5, 0.5058], ["Ga", 0.1667, 0.8333, 0.5058], ["Ga", 0.0, 0.0, 0.5058], ["Ga", 0.1667, 0.3333, 0.5058], ["Ga", 0.3333, 0.6667, 0.5058], ["Ga", 0.3333, 0.1667, 0.5058], ["Ga", 0.5, 0.5, 0.5058], ["Ga", 0.6667, 0.8333, 0.5058], ["Ga", 0.5, 0.0, 0.5058], ["Ga", 0.6667, 0.3333, 0.5058], ["Ga", 0.8333, 0.6667, 0.5058], ["Ga", 0.8333, 0.1667, 0.5058], ["N", 0.1667, 0.6667, 0.4916], ["N", 0.3333, 1.0, 0.4916], ["N", 0.1667, 0.1667, 0.4916], ["N", 0.3333, 0.5, 0.4916], ["N", 0.5, 0.8333, 0.4916], ["N", 0.5, 0.3333, 0.4916], ["N", 0.6667, 0.6667, 0.4916], ["N", 0.8333, 1.0, 0.4916], ["N", 0.6667, 0.1667, 0.4916], ["N", 0.8333, 0.5, 0.4916], ["N", 0.0, 0.8333, 0.4916], ["N", 1.0, 0.3333, 0.4916], ["Ga", 0.1667, 0.6667, 0.4483], ["Ga", 0.3333, 1.0, 0.4483], ["Ga", 0.1667, 0.1667, 0.4483], ["Ga", 0.3333, 0.5, 0.4483], ["Ga", 0.5, 0.8333, 0.4483], ["Ga", 0.5, 0.3333, 0.4483], ["Ga", 0.6667, 0.6667, 0.4483], ["Ga", 0.8333, 1.0, 0.4483], ["Ga", 0.6667, 0.1667, 0.4483], ["Ga", 0.8333, 0.5, 0.4483], ["Ga", 0.0, 0.8333, 0.4483], ["Ga", 1.0, 0.3333, 0.4483], ["N", 0.0, 0.5, 0.4342], ["N", 0.1667, 0.8333, 0.4342], ["N", 0.0, 0.0, 0.4342], ["N", 0.1667, 0.3333, 0.4342], ["N", 0.3333, 0.6667, 0.4342], ["N", 0.3333, 0.1667, 0.4342], ["N", 0.5, 0.5, 0.4342], ["N", 0.6667, 0.8333, 0.4342], ["N", 0.5, 0.0, 0.4342], ["N", 0.6667, 0.3333, 0.4342], ["N", 0.8333, 0.6667, 0.4342], ["N", 0.8333, 0.1667, 0.4342], ["Ga", 0.0, 0.5, 0.3909], ["Ga", 0.1667, 0.8333, 0.3909], ["Ga", 0.0, 0.0, 0.3909], ["Ga", 0.1667, 0.3333, 0.3909], ["Ga", 0.3333, 0.6667, 0.3909], ["Ga", 0.3333, 0.1667, 0.3909], ["Ga", 0.5, 0.5, 0.3909], ["Ga", 0.6667, 0.8333, 0.3909], ["Ga", 0.5, 0.0, 0.3909], ["Ga", 0.6667, 0.3333, 0.3909], ["Ga", 0.8333, 0.6667, 0.3909], ["Ga", 0.8333, 0.1667, 0.3909], ["N", 0.1667, 0.6667, 0.3767], ["N", 0.3333, 1.0, 0.3767], ["N", 0.1667, 0.1667, 0.3767], ["N", 0.3333, 0.5, 0.3767], ["N", 0.5, 0.8333, 0.3767], ["N", 0.5, 0.3333, 0.3767], ["N", 0.6667, 0.6667, 0.3767], ["N", 0.8333, 1.0, 0.3767], ["N", 0.6667, 0.1667, 0.3767], ["N", 0.8333, 0.5, 0.3767], ["N", 0.0, 0.8333, 0.3767], ["N", 1.0, 0.3333, 0.3767], ["H", 0.3333, 1.0, 0.3542], ["H", 0.1667, 0.1667, 0.3542], ["H", 0.3333, 0.5, 0.3542], ["H", 0.5, 0.8333, 0.3542], ["H", 0.6667, 0.6667, 0.3542], ["H", 0.6667, 0.1667, 0.3542], ["H", 0.8333, 0.5, 0.3542], ["H", 0.0, 0.8333, 0.3542], ["H", 1.0, 0.3333, 0.3542], ["Ga", 0.9971, 0.492, 0.9998], ["Ga", 0.1681, 0.831, 0.0001], ["Ga", 0.9988, 0.9998, 0.9999], ["Ga", 0.1652, 0.3408, 0.0004], ["Ga", 0.323, 0.6518, 0.9982], ["Ga", 0.337, 0.1691, 0.9986], ["Ga", 0.5022, 0.4934, 0.9984], ["Ga", 0.6677, 0.8307, 0.0021], ["Ga", 0.4965, 0.9971, 0.0001], ["Ga", 0.6682, 0.3327, 0.0005], ["Ga", 0.836, 0.6637, 0.0012], ["Ga", 0.8266, 0.1581, 0.0014], ["N", 0.1637, 0.6613, 0.0137], ["N", 0.3321, 0.9997, 0.0143], ["N", 0.1663, 0.1697, 0.0116], ["N", 0.341, 0.4988, 0.0146], ["N", 0.4963, 0.8289, 0.0128], ["N", 0.5032, 0.3337, 0.0146], ["N", 0.6655, 0.6614, 0.0144], ["N", 0.8331, 0.9948, 0.0155], ["N", 0.6622, 0.1621, 0.0142], ["N", 0.8339, 0.497, 0.0148], ["N", 0.0047, 0.8371, 0.0139], ["N", 0.9912, 0.324, 0.0155], ["Ga", 0.1664, 0.6658, 0.057], ["Ga", 0.3333, 0.0003, 0.0572], ["Ga", 0.167, 0.1675, 0.0564], ["Ga", 0.3355, 0.5006, 0.0573], ["Ga", 0.499, 0.8328, 0.0567], ["Ga", 0.5007, 0.3342, 0.0573], ["Ga", 0.6658, 0.6648, 0.0573], ["Ga", 0.8337, 0.9996, 0.0581], ["Ga", 0.6659, 0.1662, 0.0574], ["Ga", 0.8334, 0.4994, 0.0575], ["Ga", 0.0011, 0.8342, 0.0572], ["Ga", 0.9987, 0.3323, 0.0578], ["N", 0.0, 0.5, 0.0716], ["N", 0.1667, 0.8333, 0.0716], ["N", 0.0, 0.0, 0.0716], ["N", 0.1667, 0.3333, 0.0716], ["N", 0.3333, 0.6667, 0.0716], ["N", 0.3333, 0.1667, 0.0716], ["N", 0.5, 0.5, 0.0716], ["N", 0.6667, 0.8333, 0.0716], ["N", 0.5, 0.0, 0.0716], ["N", 0.6667, 0.3333, 0.0716], ["N", 0.8333, 0.6667, 0.0716], ["N", 0.8333, 0.1667, 0.0716], ["Ga", 0.0, 0.5, 0.1149], ["Ga", 0.1667, 0.8333, 0.1149], ["Ga", 0.0, 0.0, 0.1149], ["Ga", 0.1667, 0.3333, 0.1149], ["Ga", 0.3333, 0.6667, 0.1149], ["Ga", 0.3333, 0.1667, 0.1149], ["Ga", 0.5, 0.5, 0.1149], ["Ga", 0.6667, 0.8333, 0.1149], ["Ga", 0.5, 0.0, 0.1149], ["Ga", 0.6667, 0.3333, 0.1149], ["Ga", 0.8333, 0.6667, 0.1149], ["Ga", 0.8333, 0.1667, 0.1149], ["N", 0.1667, 0.6667, 0.1291], ["N", 0.3333, 1.0, 0.1291], ["N", 0.1667, 0.1667, 0.1291], ["N", 0.3333, 0.5, 0.1291], ["N", 0.5, 0.8333, 0.1291], ["N", 0.5, 0.3333, 0.1291], ["N", 0.6667, 0.6667, 0.1291], ["N", 0.8333, 1.0, 0.1291], ["N", 0.6667, 0.1667, 0.1291], ["N", 0.8333, 0.5, 0.1291], ["N", 0.0, 0.8333, 0.1291], ["N", 1.0, 0.3333, 0.1291], ["Ga", 0.1667, 0.6667, 0.1724], ["Ga", 0.3333, 1.0, 0.1724], ["Ga", 0.1667, 0.1667, 0.1724], ["Ga", 0.3333, 0.5, 0.1724], ["Ga", 0.5, 0.8333, 0.1724], ["Ga", 0.5, 0.3333, 0.1724], ["Ga", 0.6667, 0.6667, 0.1724], ["Ga", 0.8333, 1.0, 0.1724], ["Ga", 0.6667, 0.1667, 0.1724], ["Ga", 0.8333, 0.5, 0.1724], ["Ga", 0.0, 0.8333, 0.1724], ["Ga", 1.0, 0.3333, 0.1724], ["N", 0.0, 0.5, 0.1865], ["N", 0.1667, 0.8333, 0.1865], ["N", 0.0, 0.0, 0.1865], ["N", 0.1667, 0.3333, 0.1865], ["N", 0.3333, 0.6667, 0.1865], ["N", 0.3333, 0.1667, 0.1865], ["N", 0.5, 0.5, 0.1865], ["N", 0.6667, 0.8333, 0.1865], ["N", 0.5, 0.0, 0.1865], ["N", 0.6667, 0.3333, 0.1865], ["N", 0.8333, 0.6667, 0.1865], ["N", 0.8333, 0.1667, 0.1865], ["Ga", 0.0, 0.5, 0.2298], ["Ga", 0.1667, 0.8333, 0.2298], ["Ga", 0.0, 0.0, 0.2298], ["Ga", 0.1667, 0.3333, 0.2298], ["Ga", 0.3333, 0.6667, 0.2298], ["Ga", 0.3333, 0.1667, 0.2298], ["Ga", 0.5, 0.5, 0.2298], ["Ga", 0.6667, 0.8333, 0.2298], ["Ga", 0.5, 0.0, 0.2298], ["Ga", 0.6667, 0.3333, 0.2298], ["Ga", 0.8333, 0.6667, 0.2298], ["Ga", 0.8333, 0.1667, 0.2298], ["N", 0.1667, 0.6667, 0.244], ["N", 0.3333, 1.0, 0.244], ["N", 0.1667, 0.1667, 0.244], ["N", 0.3333, 0.5, 0.244], ["N", 0.5, 0.8333, 0.244], ["N", 0.5, 0.3333, 0.244], ["N", 0.6667, 0.6667, 0.244], ["N", 0.8333, 1.0, 0.244], ["N", 0.6667, 0.1667, 0.244], ["N", 0.8333, 0.5, 0.244], ["N", 0.0, 0.8333, 0.244], ["N", 1.0, 0.3333, 0.244], ["H", 0.3333, 1.0, 0.2666], ["H", 0.1667, 0.1667, 0.2666], ["H", 0.3333, 0.5, 0.2666], ["H", 0.5, 0.8333, 0.2666], ["H", 0.6667, 0.6667, 0.2666], ["H", 0.6667, 0.1667, 0.2666], ["H", 0.8333, 0.5, 0.2666], ["H", 0.0, 0.8333, 0.2666], ["H", 1.0, 0.3333, 0.2666], ["Si", 0.6069, 0.1946, 0.8751], ["Al", 0.2649, 0.308, 0.8092], ["N", 0.5948, 0.4991, 0.8877], ["Si", 0.0645, 0.9131, 0.6819], ["O", 0.8011, 0.6072, 0.7886], ["O", 0.3728, 0.2503, 0.6613], ["Al", 0.786, 0.174, 0.7969], ["Al", 0.4459, 0.2185, 0.7793], ["O", 0.647, 0.8831, 0.8665], ["O", 0.3094, 0.3002, 0.9046], ["O", 0.4095, 0.8557, 0.8256], ["O", 0.1475, 0.9289, 0.7634], ["O", 0.3271, 0.7291, 0.6604], ["Si", 0.4559, 0.9847, 0.8002], ["Al", 0.9893, 0.5905, 0.8758], ["O", 0.8563, 0.6792, 0.962], ["Al", 0.9093, 0.3105, 0.7454], ["Si", 0.3302, 0.9057, 0.9392], ["O", 0.6627, 0.3181, 0.9595], ["O", 0.4774, 0.0093, 0.9576], ["O", 0.9985, 0.6337, 0.7628], ["Al", 0.7934, 0.9003, 0.8831], ["Al", 0.8454, 0.8749, 0.7245], ["O", 0.7717, 0.1408, 0.7583], ["O", 0.1993, 0.8222, 0.9602], ["O", 0.805, 0.3882, 0.736], ["O", 0.6979, 0.7585, 0.809], ["O", 0.2764, 0.5897, 0.8591], ["O", 0.1686, 0.4618, 0.9712], ["O", 0.1591, 0.5247, 0.9187], ["O", 0.7365, 0.1676, 0.8672], ["O", 0.8777, 0.6614, 0.8623], ["O", 0.8593, 0.0232, 0.7084], ["N", 0.1912, 0.0482, 0.7], ["Al", 0.2859, 0.9533, 0.8795], ["O", 0.417, 0.1446, 0.7429], ["Al", 0.9505, 0.1733, 0.6878], ["O", 0.5388, 0.5225, 0.6631], ["O", 0.9232, 0.9349, 0.8551], ["O", 0.5061, 0.509, 0.9548], ["Al", 0.1542, 0.6838, 0.6802], ["O", 0.1332, 0.1265, 0.81], ["Al", 0.1396, 0.4247, 0.8527], ["O", 0.0124, 0.5349, 0.6561], ["Si", 0.0793, 0.4644, 0.7935], ["O", 0.9551, 0.9861, 0.9564], ["O", 0.1486, 0.6155, 0.8085], ["Si", 0.0532, 0.401, 0.9426], ["Al", 0.6094, 0.2735, 0.7344], ["O", 0.6848, 0.8099, 0.9607], ["O", 0.561, 0.4869, 0.8183], ["O", 0.6247, 0.1378, 0.714], ["O", 0.1273, 0.8225, 0.6614], ["N", 0.7951, 0.7669, 0.9069], ["Al", 0.0972, 0.6599, 0.7313], ["O", 0.1584, 0.3901, 0.8123], ["O", 0.4377, 0.6142, 0.9122], ["Al", 0.9886, 0.0903, 0.834], ["Al", 0.1852, 0.0017, 0.7992], ["Al", 0.4305, 0.431, 0.7422], ["O", 0.3354, 0.3179, 0.8452], ["O", 0.807, 0.6422, 0.6595], ["Al", 0.5745, 0.9654, 0.8493], ["O", 0.679, 0.7212, 0.7129], ["O", 0.8639, 0.0589, 0.9068], ["Al", 0.7986, 0.3853, 0.9322], ["Al", 0.4969, 0.8412, 0.6766], ["O", 0.3828, 0.5651, 0.7358], ["Al", 0.5347, 0.6759, 0.9463], ["Al", 0.2485, 0.7091, 0.8396], ["Al", 0.6128, 0.9951, 0.7404], ["O", 0.5869, 0.2904, 0.8523], ["O", 0.6196, 0.2399, 0.9098], ["Al", 0.6832, 0.6875, 0.6758], ["O", 0.3882, 0.693, 0.9579], ["Al", 0.2336, 0.2164, 0.6875], ["O", 0.4744, 0.0299, 0.87], ["Al", 0.5478, 0.7166, 0.7376], ["Al", 0.8189, 0.4662, 0.7732], ["Al", 0.0236, 0.8426, 0.8527], ["Al", 0.536, 0.3719, 0.6781], ["Al", 0.8627, 0.5225, 0.6752], ["O", 0.5745, 0.5824, 0.7634], ["N", 0.6858, 0.3454, 0.6655], ["O", 0.0428, 0.8467, 0.8135], ["O", 0.624, 0.7992, 0.6592], ["Si", 0.3163, 0.6482, 0.9232], ["O", 0.9411, 0.8193, 0.7043], ["O", 0.3329, 0.0205, 0.9165], ["O", 0.5395, 0.0086, 0.6604], ["N", 0.1505, 0.7711, 0.8655], ["Si", 0.9133, 0.1011, 0.9413], ["O", 0.8534, 0.5336, 0.9066], ["Al", 0.2161, 0.2079, 0.8744], ["O", 0.9881, 0.4351, 0.864], ["O", 0.2745, 0.3371, 0.7162], ["Si", 0.6537, 0.6075, 0.7956], ["O", 0.1861, 0.0311, 0.8676], ["O", 0.6258, 0.3248, 0.7736], ["O", 0.8263, 0.1791, 0.6625], ["O", 0.9896, 0.9649, 0.6575], ["O", 0.3403, 0.8002, 0.9145], ["O", 0.1141, 0.2506, 0.6648], ["O", 0.523, 0.8479, 0.7141], ["O", 0.6204, 0.0708, 0.8148], ["Al", 0.8369, 0.8053, 0.9451], ["O", 0.8871, 0.8651, 0.7627], ["Si", 0.7655, 0.6139, 0.8917], ["Al", 0.9744, 0.7725, 0.7769], ["O", 0.8008, 0.1131, 0.9618], ["Al", 0.7789, 0.9002, 0.7862], ["N", 0.9, 0.3649, 0.792], ["O", 0.5461, 0.3865, 0.7169], ["O", 0.8571, 0.063, 0.8074], ["O", 0.0573, 0.2506, 0.9432], ["O", 0.182, 0.5854, 0.7085], ["Al", 0.454, 0.4514, 0.9144], ["Al", 0.1989, 0.4506, 0.7238], ["Al", 0.908, 0.2418, 0.8828], ["O", 0.2226, 0.8246, 0.7168], ["O", 0.946, 0.4486, 0.9597], ["O", 0.3752, 0.1965, 0.9601], ["O", 0.3579, 0.3196, 0.7763], ["O", 0.9095, 0.3224, 0.9168], ["N", 0.058, 0.2328, 0.8633], ["N", 0.3704, 0.0736, 0.8054], ["Al", 0.2566, 0.9895, 0.731], ["O", 0.6591, 0.8726, 0.758], ["O", 0.9778, 0.6144, 0.7024], ["Al", 0.5243, 0.4075, 0.8524], ["Al", 0.6703, 0.1706, 0.6768], ["Al", 0.5016, 0.1796, 0.9416], ["O", 0.4763, 0.9547, 0.7667], ["O", 0.007, 0.3051, 0.7146], ["O", 0.1074, 0.4456, 0.7585]]}, "definitions": "The barrier for holes is the channel's valence edge less the insulator's, and that for electrons is the insulator's conduction edge less the channel's. By our own rule, the glass's valence edge passes over one filled level for every 20 anions, which in oxides usually puts it 0.2 to 0.7 eV under the highest, and with nitrogen can put it further. Its conduction edge passes over up to as many empty levels that are spread over fewer than ten atoms.", "run_times": ["r²SCAN and HSE06 on the channel's crystal (4 atoms): 11 s on 16 vCPUs (Intel Xeon).", "melt, quench and vibrations of the glass with PET-MAD, 6 runs (126 atoms): 1,116 to 2,886 s each on 4 vCPUs (AMD EPYC, Intel Xeon).", "r²SCAN relaxation of the glass in the DFT code, 6 runs (126 atoms): 120 to 196 s each on 16 vCPUs (AMD EPYC, Intel Xeon).", "levels of the glass in the DFT code, once with HSE06 and twice with dielectric-dependent PBE0, 6 runs (126 atoms): 139 to 372 s each on 16 vCPUs (AMD EPYC).", "melt and quench of the insulator on the channel with PET-MAD, 10 runs (303 atoms): 729 to 2,901 s each on 16 vCPUs (AMD EPYC, Intel Xeon).", "r²SCAN relaxation of the stack in the DFT code, 10 runs (393 atoms): 311 to 972 s each on 16 vCPUs (AMD EPYC, Intel Xeon)."]}